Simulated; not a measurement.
{"formula": "CaWO4", "space_group": "I4_1/a", "property": "point defect", "of": {"defect": "N on O's site"}, "method": {"name": "r²SCAN supercell at one k-point, searched from several starting structures in PBEsol, relaxed in VASP, given its energies by single points in our DFT code, corrected for its size, and set against HSE06's band edges", "program": "VASP 6.6.1 for the supercells' structures, with our DFT code for their energies, our DFT code for the band edges and the permittivity, and pydefect 0.10.1 for the correction", "known_error": "Twenty-four acceptors' levels were 0.26 eV from measured ones on average, and mostly too deep; formation energies were 0.5 eV off for Schottky and Frenkel pairs, nearly all in halides, and a like calculation of neutral oxygen vacancies was 0.8 eV off. All those tests but the oxygen vacancies' had VASP's energies for the supercells, and not our DFT code's. The cells weren't relaxed again in our DFT code, which would usually change the energies only slightly. A capture's relaxation and emission peak are more sensitive to that."}, "notes": ["Charges from +3 to −1 were calculated, in a supercell of 60 atoms whose images lie 10.0 Å apart. There, at one mean-value k-point, away from Γ, VASP relaxed 14 defect structures with PBEsol, and then, with r²SCAN, the best at each charge that the defect held. A relaxation stops, often at its first step in the second functional, once it is predicted to gain under 4 meV more in the first or 8 meV in the second, and that gain is counted. One that runs out of steps may have up to 50 meV left. The size correction (after Kumagai and Oba) uses a static permittivity of 9.3 to 10.9 by axis.", "The remaining notes are on the crystal's structure and ground state.", "In a wide-gap oxide of Ti, V, Nb, Ta, Mo or W, the gap in r²SCAN is typically 0 to 15% below the measured edge of absorption, by our tests."], "caution": "Some of these results are doubtful; see the notes after them.", "structure": {"origin_choice": 2, "cell": {"a": 5.243, "c": 11.342}, "sites": [["Ca", "4a", 0, 0.25, 0.125], ["W", "4b", 0, 0.25, 0.625], ["O", "16f", 0.1533, 0.0086, 0.711]], "relaxed_in": "r²SCAN", "starting_structure": "a measured one from the Crystallography Open Database"}, "values": {"host_band_gap_eV": 5.69, "stable_charges": null, "transition_levels": [{"charges": "+3/+2", "above_valence_band_eV": null, "below_conduction_band_eV": null}, {"charges": "+2/+1", "above_valence_band_eV": null, "below_conduction_band_eV": null}, {"charges": "+1/0", "above_valence_band_eV": 1.76, "below_conduction_band_eV": 3.92}, {"charges": "0/-1", "above_valence_band_eV": 2.31, "below_conduction_band_eV": 3.38}], "formation_energy_with_fermi_level_at_valence_band_top_eV": {"+3": null, "+2": null, "+1": null, "0": 2.7, "-1": 5.01}, "formation_energy_with_fermi_level_in_mid_gap_eV": 2.17, "growth_for_these_energies": {"favours_the_defect": "most", "chemical_potentials_from_elements_at_0_K_eV": {"N": -1.03, "O": -3.53}, "in_equilibrium_with": ["N₂ gas at 1000 K and 1 bar", "elemental W", "solid Ca₃WO₆ from the Materials Project"]}, "unpaired_electrons": {"+3": null, "+2": null, "+1": null, "0": 1, "-1": 0}, "capture_of_a_carrier": {"charge_before": 0, "captures": "electron", "zero_phonon_line_eV": 3.38, "relaxation_energy_eV": 1.09, "mean_phonon_energy_meV": 69, "huang_rhys_factor": 15.7, "classical_barrier_to_nonradiative_capture_eV": 1.21, "emission_peak_if_radiative_eV": 2.29, "emission_width_at_300_K_eV": 0.69}}, "ground_state": {"method": "r²SCAN", "program": "our DFT code", "energy_above_hull_meV_per_atom": 0, "magnetic_order": "none"}, "notes_on_the_results": {"notes": ["Aligned by the mean electrostatic potential, HSE06's valence-band top lies 0.70 eV below r²SCAN's, and its conduction-band bottom 0.45 eV above r²SCAN's, whose gap is 4.53 eV with the supercell's settings. These values leave out spin–orbit coupling, which narrows the ground state's gap by 0.04 eV. Unless it is said below, a deep level stays put while those edges move, so its depth changes by that edge's shift.", "The formation energies and levels are from single points in our DFT code with r²SCAN, at the same k-point, on the structures that VASP relaxed: the perfect cell's and the defect's at charges of +3, +2, +1, 0 and −1. The elements' energies are our DFT code's too, as the chemical potentials are. The structures, the spins, the orbitals that decide which states count and the relaxation that follows a capture are VASP's. So are r²SCAN's own gap and band edges above, and the energy by which the perfect crystal traps a carrier, which therefore compares only roughly with the energies here.", "At a charge of −1, it has 1 W at 1.79 Å, where O had 1 W at 1.79 Å, and lies 0.3 Å off the site. At a charge of 0, with one unpaired electron and 61% of the atoms' spin on one N, it has 1 W at 1.86 Å, where O had 1 W at 1.79 Å. At a charge of +1, it has 1 O at 1.46 Å and 1 W at 1.92 Å, where O had 1 W at 1.79 Å, and lies 0.4 Å off the site, and one O atom has moved 1.0 Å towards the defect's site. At a charge of +2, with one unpaired electron and 78% of the atoms' spin on one N and one O, it has 1 O at 1.33 Å, where O had 1 W at 1.79 Å (of which 1 W is now 2.01 Å away), and lies 0.4 Å off the site, and one O atom has moved 1.1 Å towards the defect's site. At a charge of +3, it has 1 O at 1.25 Å, where O had 1 W at 1.79 Å (of which 1 W is now 2.07 Å away), and lies 0.7 Å off the site, and one O atom has moved 1.2 Å towards the defect's site.", "At a charge of 0 the defect can capture an electron from the conduction-band bottom, which frees 3.38 eV. The atoms then move, by 3.7 amu^½ Å in mass-weighted distance, and give 1.09 eV to phonons, so the emission peaks at 2.29 eV. Of that relaxation, 0.38 eV is the correction for the cell's size, mostly for the ions' polarisation beyond it. The motion and its forces are only those within the cell. By the forces that set off that motion, the phonons' mean energy is 69 meV, and so the Huang–Rhys factor is 16. That makes the band 0.65 eV wide at half its height in the cold, and 0.69 eV at 300 K. The two states' parabolas cross 1.2 eV up, which is the classical barrier to capture without light. Any error in HSE06's gap passes into these energies. Stiff modes rule the phonons' mean energy, so the Huang–Rhys factor is a lower bound. The electron is taken from its band's edge, though by this method it first traps itself in this crystal, by 0.82 eV, which would lower the zero-phonon line by as much. In our tests in GaN, this method's emission peaks were 0.15 to 0.9 eV too low.", "N₂ and O₂ are taken as no richer than at 1000 K and 1 bar, and all else is at 0 K. With the Fermi level near enough to the valence-band top, or less than 0.67 eV below the conduction-band bottom, its energy may be below zero, and if so it would form until it had pushed the Fermi level back.", "The size correction reaches 1.5 eV, so the energy at a charge of +3 is less sure. The charge +1 came out stable by no more than this method's error, so it may not be stable at all. Only the nearest neighbours are listed, so longer bonds may be left out. In such a compound of W, HSE06's gap may be too wide as well as too narrow, and the levels' depths err with it. The edges' error also passes into the formation energies of charged states, and of those with a shallow or localised carrier.", "At one or more charges, the potentials at the distant atoms, on which the correction for the supercell's size is aligned, disagree among themselves. So that correction is unusually uncertain there, and the values that it's likeliest to spoil aren't given.", "With two or more holes, this defect may have a lower structure than the search found, since the atoms around it can then bond or move in more ways than were tried. So the values that this is likeliest to change aren't given, and the others are for the structures that were found.", "The remaining notes are on the crystal's structure and ground state.", "An estimate puts this formula's other structure higher. It rests on a stored DFT result in our DFT code's r²SCAN+rVV10, shifted by a fit to the scale of our DFT code's r²SCAN. Only the shift depends on a structure that a learned potential relaxed."]}, "run_times": {"this_property": ["Our DFT code, r²SCAN single point, 7 runs: from 6 s (12 atoms, 75 k-points) to 31 s (60 atoms, 1 k-point, spin-polarised) on 4 vCPUs, summing to 2.2 min.", "Our DFT code, HSE06 single point with band energies (12 atoms, 32 k-points, bands at 1 k-point): 16 s on 16 vCPUs (AMD EPYC).", "Our DFT code, r²SCAN single point with band energies (12 atoms, 128 k-points, bands at 4 k-points): 9 s on 4 vCPUs (AMD EPYC).", "Our DFT code, r²SCAN DFPT Γ-point phonons, permittivity and Born charges with their ground state (12 atoms, 75 k-points, further k-points of its own for the field's response): 15 s on 16 vCPUs (AMD EPYC).", "pydefect, finite-size charge corrections, 17 runs: 2 to 4 s each on 4 vCPUs, summing to 44 s.", "Its runs, timed or not, include those on the perfect crystal, and any on an element, but not those behind its hull of competing phases."]}}